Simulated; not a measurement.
{"formula": "Lu3Mg2CrS8", "space_group": "R-3m", "property": "magnetic ground state among collinear orders", "method": {"name": "r²SCAN", "program": "dft", "known_error": "On insulators without a U in our tests, it told rightly whether a magnet has a net moment or is an antiferromagnet in 124 of 135, missed measured ordered moments by 0.4 μB on average, and gave an order to 9 of 22 that really have none. Its competing phases and elements may have used any of our builds. Put on one zero, their energies agreed within 0.13 meV per atom in nine of ten, but about one magnetic run in fifty ended in another state."}, "notes": ["The moments are spins alone, and a site's is that within a sphere whose radius is about 0.4 of its atom's shortest bond."], "caution": "Some of these results are doubtful; see the notes after them.", "structure": {"cell": {"a": 7.644, "c": 18.498}, "sites": [["Lu", "9d", 0.5, 0, 0.5], ["Mg", "6c", 0, 0, 0.3744], ["Cr", "3a", 0, 0, 0], ["S", "6c", 0, 0, 0.2442], ["S", "18h", 0.1531, 0.8469, 0.079]], "relaxed_in": "r²SCAN", "starting_structure": "a calculated one from the Materials Project"}, "values": {"magnetic_order": "antiferromagnetic", "kind_of_order_is_decided_in_this_method": true, "net_moment_μB_per_formula_unit": 0.0, "site_moments_μB": {"Cr": [2.84, -2.84]}, "list_of_orders": [{"order": "the ground state's order (spins opposed in all of the Cr–Cr pairs at 7.58 Å)", "energy_meV_per_magnetic_atom": -4.7}, {"order": "spins opposed in 2/3 of the Cr–Cr pairs at 7.58 Å", "energy_meV_per_magnetic_atom": -4.4}, {"order": "spins opposed in 1/3 of the Cr–Cr pairs at 7.58 Å", "energy_meV_per_magnetic_atom": -2.8}, {"order": "parallel spins", "energy_meV_per_magnetic_atom": 0}]}, "ground_state": {"method": "r²SCAN", "program": "dft", "energy_above_hull_meV_per_atom": 38}, "notes_on_the_results": {"notes": ["By their coarse meshes of k-points, the list's energies can be several meV off.", "Spins are opposed in all of the Cr–Cr pairs at 7.58 Å and in none at 7.64 Å. The spins form alternating (001) layers, 6.2 Å apart. With its spins parallel, the net moment is 3.00 μB per formula unit, which counts the spin outside the spheres too.", "This is the lowest state found from five collinear starts. The list's distances and energies, per Cr, are from rougher runs with fewer k-points, on the structure relaxed from parallel spins. With the full k-points, and relaxed only where that promised a gain, this state lies 4.6 meV per Cr below parallel spins. Relaxing this order promised next to no gain, so its structure is the one to which the parallel start relaxed. The list leaves out the state without moments, which lies at +2696.", "Without a U, the gap in r²SCAN of a compound with moments on an open d shell can be several times too narrow."]}}